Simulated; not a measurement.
{"formula": "YbPdIn2", "space_group": "Cmcm", "property": "plasma frequency and Fermi velocity", "method": {"name": "r²SCAN", "program": "The DFT code and BoltzTraP2 26.3.1", "known_error": "In our tests on 28 metals, its plasma frequencies missed the measured ones by 13% in the median and were mostly too high, most of all in the magnets Fe and FeSn, at 1.7 and 2.6 times the measured."}, "notes": ["BoltzTraP2 interpolated the bands from 3770 irreducible k-points. The sums over the Fermi surface are at 300 K, without spin–orbit coupling. The plasma frequency is Drude's, unscreened. All electrons are taken to have one mean free path λ, which isn't calculated. Correlations that make electrons heavier are left out.", "The remaining notes are on the crystal's structure and ground state.", "r²SCAN binds trivalent Yb too weakly, by about 0.6 eV for each Yb atom beyond its usual error, and divalent YbCl₂ by 0.4, in our tests against measurement. It also puts Yb's filled 4f levels too high, which narrows the gap of a compound of divalent Yb or closes it."], "caution": "The crystal's structure or ground state is in some doubt; see the notes after the results.", "structure": {"cell": {"a": 4.442, "b": 10.342, "c": 7.767}, "sites": [["Yb", "4c", 0, 0.0681, 0.25], ["Pd", "4c", 0, 0.784, 0.25], ["In", "8f", 0, 0.3576, 0.0519]], "relaxed_in": "r²SCAN", "starting_structure": "a calculated one from the Materials Project"}, "values": {"plasma_frequency_eV": 4.12, "rms_fermi_velocity_1e5_m_per_s": 4.59, "resistivity_times_mean_free_path_1e-16_ohm_m2": 14.3, "lowest_plasma_frequency_eV": 3.87, "highest_plasma_frequency_eV": 4.42, "resistivity_times_mean_free_path_along_best_axis_1e-16_ohm_m2": 12.8, "resistivity_times_mean_free_path_along_worst_axis_1e-16_ohm_m2": 16.3}, "ground_state": {"method": "r²SCAN", "program": "dft", "energy_above_hull_meV_per_atom": 0, "magnetic_order": "none"}, "notes_on_the_results": {"notes": ["The plasma frequency is 4.42 eV along c, 4.05 along a and 3.87 along b, with a root mean square of 4.12. On their own k-mesh, these sums have 0.69 states per eV and atom at the Fermi level.", "The resistivity times λ is 12.8 × 10⁻¹⁶ Ω m² along c, 14.2 along a and 16.3 along b, with a harmonic mean of 14.3.", "The remaining notes are on the crystal's structure and ground state.", "Learned potentials relaxed some other structures of this formula and put them higher, and DFT didn't calculate them, so one may still be lower.", "Spin–orbit coupling takes the ground state's density of states at the Fermi level from 0.73 to 1.71 per eV per atom. So large a change may come from a sharp peak, and is then unreliable."]}, "run_times": {"this_property": ["r²SCAN single point with band energies (8 atoms, 240 k-points, bands at 90 k-points): 26 s on 4 vCPUs (AMD EPYC).", "r²SCAN single point with band energies, 12 runs (8 atoms, 240 k-points): from 18 s (bands at 228 k-points) to 66 s (bands at 943 k-points) on 16 vCPUs (AMD EPYC), summing to 6.4 min.", "BoltzTraP2, band interpolation and Boltzmann transport, 4 runs (8 atoms, 19 bands): from 12 s (90 irreducible k-points) to 25 s (1,400 irreducible k-points) on 4 vCPUs (Intel Xeon), summing to 66 s.", "BoltzTraP2, band interpolation and Boltzmann transport (8 atoms, 19 bands, 3,770 irreducible k-points): 69 s on 32 vCPUs (Intel Xeon).", "Together these used 2.4 vCPU-hours."]}}